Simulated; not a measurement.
{"formula": "MnB2", "space_group": "P6/mmm", "property": "magnetic moments under pressure", "method": {"name": "r²SCAN, from cells of slightly less and more volume with the shape and atoms relaxed, at 0 K", "program": "dft", "known_error": "In our tests of r²SCAN on three strongly magnetic metals, the net moment's fall with pressure was within 12% of the measured one in two of them, but three times too small in YFe₂, and in 29 crystals whose d ln m/d ln V was 1 or more, another meta-GGA found no magnetic order in half, and typically differed by a factor of two in the rest."}, "notes": ["r²SCAN can give V, Cr or Mn moments that are too large, or that the real metal lacks, and may then make it far too soft. In one test, on ten metals in which a third or more of the atoms were of those elements and had at least 1 μB, three bulk moduli were 24 to 43% below the measured ones, and the rest within 18%.", "The remaining notes are on the crystal's structure and ground state.", "r²SCAN can give a metal moments that are too large, or that the real one lacks, and can choose the wrong order."], "structure": {"cell": {"a": 3.005, "c": 3.021}, "sites": [["Mn", "1a", 0, 0, 0], ["B", "2d", "1/3", "2/3", 0.5]], "relaxed_in": "r²SCAN", "starting_structure": "a measured one from the Crystallography Open Database"}, "values": {"log_moment_slope_with_log_volume": 1.18, "hydrostatic_bulk_modulus_GPa": 188}, "measured": ["The measured bulk modulus is 169.9 GPa, with its pressure derivative fixed at 4, by x-ray diffraction under pressure (Meng et al., Chinese Physics B, 2014).", "Crystals usually soften as they warm, so a modulus that is measured at room temperature tends to lie below the true one at 0 K."], "ground_state": {"method": "r²SCAN", "program": "dft", "energy_above_hull_meV_per_atom": 3, "magnetic_order": "antiferromagnetic"}, "notes_on_the_results": {"notes": ["With 2% less and more volume (steps of 0.02 in ln V), and the shape and atoms relaxed, in the same magnetic order, the pressure changes by +3.93 and −3.58 GPa, which is a bulk modulus of 188 GPa. Each 1% of volume changes a by 0.24% and c by 0.52%.", "The integral of the spin density's size, which is 1.12 μB per atom, changes by −2.38% when squeezed and by +2.33% when stretched, so d ln m/d ln V is 1.18."]}, "run_times": {"this_property": ["r²SCAN relaxation in a fixed cell, 5 runs (6 atoms, 2,048 k-points, spin-polarised, 1 step): 5 to 14 s each on 16 vCPUs, summing to 40 s."]}}